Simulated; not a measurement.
{"material": "amorphous Y₀.₉Al₀.₁O₁.₅ on 4H-SiC", "family": "amorphous insulators on GaN and silicon carbide", "design": {"channel": "4H-SiC", "host": "Y", "guest": "Al", "share": 0.1, "nitrogen": 0}, "what": "one periodic stack of amorphous Y₀.₉Al₀.₁O₁.₅ and 4H-SiC(0001), with two interfaces", "formula": "Al4Y34C120H24O69Si120", "method": "Quenched from the melt with the learned potential PET-MAD, and partly relaxed in r²SCAN with the channel's inner planes held. The barriers use this stack's line-up, HSE06 edges for the channel, and dielectric-dependent PBE0 edges for the vibrating glass. The channel is two mirrored halves, whose backs are capped with hydrogen and face each other across a gap.", "check_against_measurements": {"summary": "Barriers for holes were compared with 18 photoemission values from three groups, mostly of simple oxides on GaN. A change of insulator within one group's values was 0.63 eV off, against 1.03 eV for predicting no change, but among the metal oxides alone it was hardly better than predicting no change. Barriers for electrons failed the same check (1.6 eV off, no better than no change), and oxynitrides, the interface's own dipole and the other properties are unchecked.", "properties": {"barrier for holes": {"bar": "missed, with an error in a change of 0.63 eV, where 0.5 was allowed and predicting no change gives 1.03", "least_change_taken_as_resolved": "0.65 eV"}}, "failed": {"barrier for electrons": "an error in a change of 1.63 eV, against a bar of 0.50 and 1.60 for predicting no change"}}, "known_limit": "Against 12 measured cases on GaN and SiC, ten of this method's conduction edges were within about 0.8 eV, as often high as low. MgO's was about 3 eV too low, and that of an oxide of Al and Ti 1.5 eV too high. So a change in the barrier for electrons between insulators was no better than predicting none.", "caveats": ["By our own rule, a cell is partly crystallised if its cations' strongest Bragg peak is over half a perfect crystal's. Glassy ones have 0.15 to 0.4 of it, and some lie between.", "The hybrid's gaps of these glasses can miss those of real films by about 2 eV either way. Silica's is 9.9 eV against a measured 8.9 (Afanas'ev and Stesmans, 2000), and MgO's barriers on GaN are 2.3 eV for holes and 0.1 for electrons, against a measured 1.2 and 2.8 (Supardan and colleagues, 2019)."], "quench_ps": 13.8, "partly_crystallised": false, "strongest_bragg_peak_of_the_cations": 0.232, "barriers_ev": {"electrons": 0.425, "holes": 2.28}, "r2scan_gap_at_one_k_point_ev": 2.405, "largest_force_left_ev_angstrom": 0.213, "structure_from_learned_potential": {"lattice_angstrom": [[9.228, 5.328, 0.0], [-9.228, 5.328, 0.0], [0.0, 0.0, 46.047]], "sites_fractional": [["Si", 0.9995, 0.5026, 0.5939], ["Si", 0.1702, 0.8353, 0.5947], ["Si", 0.9986, 0.0033, 0.5948], ["Si", 0.167, 0.3366, 0.5956], ["Si", 0.3312, 0.6663, 0.5905], ["Si", 0.3332, 0.1673, 0.5971], ["Si", 0.5023, 0.5048, 0.5967], ["Si", 0.6629, 0.838, 0.5947], ["Si", 0.4998, 0.004, 0.5948], ["Si", 0.6688, 0.3375, 0.5972], ["Si", 0.8352, 0.6715, 0.5949], ["Si", 0.8312, 0.169, 0.5972], ["C", 0.1642, 0.6671, 0.5798], ["C", 0.3344, 0.0042, 0.5814], ["C", 0.1679, 0.1705, 0.5825], ["C", 0.3344, 0.4986, 0.581], ["C", 0.4979, 0.8363, 0.5804], ["C", 0.5008, 0.336, 0.5835], ["C", 0.6668, 0.6708, 0.5821], ["C", 0.8315, 0.0035, 0.582], ["C", 0.6678, 0.171, 0.5822], ["C", 0.8331, 0.5027, 0.5819], ["C", 0.0019, 0.8371, 0.5816], ["C", 0.9996, 0.3341, 0.5823], ["Si", 0.1656, 0.6667, 0.5395], ["Si", 0.3336, 0.0013, 0.5405], ["Si", 0.1672, 0.1676, 0.5409], ["Si", 0.3335, 0.4986, 0.5401], ["Si", 0.5001, 0.8344, 0.5398], ["Si", 0.5001, 0.3335, 0.5414], ["Si", 0.6665, 0.6672, 0.5407], ["Si", 0.8329, 0.0007, 0.5407], ["Si", 0.667, 0.1677, 0.541], ["Si", 0.8329, 0.5001, 0.5406], ["Si", 0.0002, 0.834, 0.5406], ["Si", 0.9997, 0.3328, 0.5407], ["C", 0.1667, 0.5, 0.5269], ["C", 0.3333, 0.8333, 0.5269], ["C", 0.1667, 1.0, 0.5269], ["C", 0.3333, 0.3333, 0.5269], ["C", 0.5, 0.6667, 0.5269], ["C", 0.5, 0.1667, 0.5269], ["C", 0.6667, 0.5, 0.5269], ["C", 0.8333, 0.8333, 0.5269], ["C", 0.6667, 1.0, 0.5269], ["C", 0.8333, 0.3333, 0.5269], ["C", 0.0, 0.6667, 0.5269], ["C", 0.0, 0.1667, 0.5269], ["Si", 0.1667, 0.5, 0.4858], ["Si", 0.3333, 0.8333, 0.4858], ["Si", 0.1667, 1.0, 0.4858], ["Si", 0.3333, 0.3333, 0.4858], ["Si", 0.5, 0.6667, 0.4858], ["Si", 0.5, 0.1667, 0.4858], ["Si", 0.6667, 0.5, 0.4858], ["Si", 0.8333, 0.8333, 0.4858], ["Si", 0.6667, 1.0, 0.4858], ["Si", 0.8333, 0.3333, 0.4858], ["Si", 0.0, 0.6667, 0.4858], ["Si", 0.0, 0.1667, 0.4858], ["C", 0.1667, 0.6667, 0.4721], ["C", 0.3333, 0.0, 0.4721], ["C", 0.1667, 0.1667, 0.4721], ["C", 0.3333, 0.5, 0.4721], ["C", 0.5, 0.8333, 0.4721], ["C", 0.5, 0.3333, 0.4721], ["C", 0.6667, 0.6667, 0.4721], ["C", 0.8333, 0.0, 0.4721], ["C", 0.6667, 0.1667, 0.4721], ["C", 0.8333, 0.5, 0.4721], ["C", 0.0, 0.8333, 0.4721], ["C", 0.0, 0.3333, 0.4721], ["Si", 0.1667, 0.6667, 0.4311], ["Si", 0.3333, 0.0, 0.4311], ["Si", 0.1667, 0.1667, 0.4311], ["Si", 0.3333, 0.5, 0.4311], ["Si", 0.5, 0.8333, 0.4311], ["Si", 0.5, 0.3333, 0.4311], ["Si", 0.6667, 0.6667, 0.4311], ["Si", 0.8333, 0.0, 0.4311], ["Si", 0.6667, 0.1667, 0.4311], ["Si", 0.8333, 0.5, 0.4311], ["Si", 0.0, 0.8333, 0.4311], ["Si", 0.0, 0.3333, 0.4311], ["C", 1.0, 0.5, 0.4175], ["C", 0.1667, 0.8333, 0.4175], ["C", 0.0, 0.0, 0.4175], ["C", 0.1667, 0.3333, 0.4175], ["C", 0.3333, 0.6667, 0.4175], ["C", 0.3333, 0.1667, 0.4175], ["C", 0.5, 0.5, 0.4175], ["C", 0.6667, 0.8333, 0.4175], ["C", 0.5, 1.0, 0.4175], ["C", 0.6667, 0.3333, 0.4175], ["C", 0.8333, 0.6667, 0.4175], ["C", 0.8333, 0.1667, 0.4175], ["Si", 1.0, 0.5, 0.3764], ["Si", 0.1667, 0.8333, 0.3764], ["Si", 0.0, 0.0, 0.3764], ["Si", 0.1667, 0.3333, 0.3764], ["Si", 0.3333, 0.6667, 0.3764], ["Si", 0.3333, 0.1667, 0.3764], ["Si", 0.5, 0.5, 0.3764], ["Si", 0.6667, 0.8333, 0.3764], ["Si", 0.5, 1.0, 0.3764], ["Si", 0.6667, 0.3333, 0.3764], ["Si", 0.8333, 0.6667, 0.3764], ["Si", 0.8333, 0.1667, 0.3764], ["C", 0.1667, 0.6667, 0.3627], ["C", 0.3333, 0.0, 0.3627], ["C", 0.1667, 0.1667, 0.3627], ["C", 0.3333, 0.5, 0.3627], ["C", 0.5, 0.8333, 0.3627], ["C", 0.5, 0.3333, 0.3627], ["C", 0.6667, 0.6667, 0.3627], ["C", 0.8333, 0.0, 0.3627], ["C", 0.6667, 0.1667, 0.3627], ["C", 0.8333, 0.5, 0.3627], ["C", 0.0, 0.8333, 0.3627], ["C", 0.0, 0.3333, 0.3627], ["H", 0.1667, 0.6667, 0.3395], ["H", 0.3333, 0.0, 0.3395], ["H", 0.1667, 0.1667, 0.3395], ["H", 0.3333, 0.5, 0.3395], ["H", 0.5, 0.8333, 0.3395], ["H", 0.5, 0.3333, 0.3395], ["H", 0.6667, 0.6667, 0.3395], ["H", 0.8333, 0.0, 0.3395], ["H", 0.6667, 0.1667, 0.3395], ["H", 0.8333, 0.5, 0.3395], ["H", 0.0, 0.8333, 0.3395], ["H", 0.0, 0.3333, 0.3395], ["Si", 0.0073, 0.5023, 0.9993], ["Si", 0.168, 0.8348, 0.9997], ["Si", 0.0014, 0.0047, 0.0029], ["Si", 0.1686, 0.3343, 0.9989], ["Si", 0.3403, 0.6692, 0.9992], ["Si", 0.3311, 0.1655, 0.9991], ["Si", 0.5002, 0.4983, 0.9987], ["Si", 0.6679, 0.8332, 0.0015], ["Si", 0.5015, 0.0008, 0.9996], ["Si", 0.6624, 0.3316, 0.9996], ["Si", 0.8367, 0.6725, 0.0002], ["Si", 0.8353, 0.1673, 0.9992], ["C", 0.1716, 0.6696, 0.0129], ["C", 0.3342, 0.9999, 0.0129], ["C", 0.1686, 0.1694, 0.0144], ["C", 0.3357, 0.501, 0.0129], ["C", 0.5023, 0.8351, 0.0142], ["C", 0.4984, 0.3328, 0.0135], ["C", 0.6676, 0.6657, 0.0132], ["C", 0.833, 0.0017, 0.0146], ["C", 0.6686, 0.1682, 0.0131], ["C", 0.8352, 0.5019, 0.0118], ["C", 0.0022, 0.8352, 0.0143], ["C", 0.0007, 0.3334, 0.013], ["Si", 0.1678, 0.6673, 0.0543], ["Si", 0.3335, 0.9999, 0.0543], ["Si", 0.1676, 0.1678, 0.0549], ["Si", 0.3337, 0.5, 0.0542], ["Si", 0.5, 0.8336, 0.0548], ["Si", 0.4993, 0.3332, 0.0544], ["Si", 0.6665, 0.666, 0.0546], ["Si", 0.833, 0.0007, 0.0552], ["Si", 0.6671, 0.167, 0.0544], ["Si", 0.8336, 0.5002, 0.054], ["Si", 0.0005, 0.8333, 0.0551], ["Si", 0.9999, 0.3331, 0.0543], ["C", 0.1667, 0.5, 0.0682], ["C", 0.3333, 0.8333, 0.0682], ["C", 0.1667, 1.0, 0.0682], ["C", 0.3333, 0.3333, 0.0682], ["C", 0.5, 0.6667, 0.0682], ["C", 0.5, 0.1667, 0.0682], ["C", 0.6667, 0.5, 0.0682], ["C", 0.8333, 0.8333, 0.0682], ["C", 0.6667, 1.0, 0.0682], ["C", 0.8333, 0.3333, 0.0682], ["C", 0.0, 0.6667, 0.0682], ["C", 0.0, 0.1667, 0.0682], ["Si", 0.1667, 0.5, 0.1094], ["Si", 0.3333, 0.8333, 0.1094], ["Si", 0.1667, 1.0, 0.1094], ["Si", 0.3333, 0.3333, 0.1094], ["Si", 0.5, 0.6667, 0.1094], ["Si", 0.5, 0.1667, 0.1094], ["Si", 0.6667, 0.5, 0.1094], ["Si", 0.8333, 0.8333, 0.1094], ["Si", 0.6667, 1.0, 0.1094], ["Si", 0.8333, 0.3333, 0.1094], ["Si", 0.0, 0.6667, 0.1094], ["Si", 0.0, 0.1667, 0.1094], ["C", 0.1667, 0.6667, 0.1231], ["C", 0.3333, 0.0, 0.1231], ["C", 0.1667, 0.1667, 0.1231], ["C", 0.3333, 0.5, 0.1231], ["C", 0.5, 0.8333, 0.1231], ["C", 0.5, 0.3333, 0.1231], ["C", 0.6667, 0.6667, 0.1231], ["C", 0.8333, 0.0, 0.1231], ["C", 0.6667, 0.1667, 0.1231], ["C", 0.8333, 0.5, 0.1231], ["C", 0.0, 0.8333, 0.1231], ["C", 0.0, 0.3333, 0.1231], ["Si", 0.1667, 0.6667, 0.1641], ["Si", 0.3333, 0.0, 0.1641], ["Si", 0.1667, 0.1667, 0.1641], ["Si", 0.3333, 0.5, 0.1641], ["Si", 0.5, 0.8333, 0.1641], ["Si", 0.5, 0.3333, 0.1641], ["Si", 0.6667, 0.6667, 0.1641], ["Si", 0.8333, 0.0, 0.1641], ["Si", 0.6667, 0.1667, 0.1641], ["Si", 0.8333, 0.5, 0.1641], ["Si", 0.0, 0.8333, 0.1641], ["Si", 0.0, 0.3333, 0.1641], ["C", 1.0, 0.5, 0.1776], ["C", 0.1667, 0.8333, 0.1776], ["C", 0.0, 0.0, 0.1776], ["C", 0.1667, 0.3333, 0.1776], ["C", 0.3333, 0.6667, 0.1776], ["C", 0.3333, 0.1667, 0.1776], ["C", 0.5, 0.5, 0.1776], ["C", 0.6667, 0.8333, 0.1776], ["C", 0.5, 1.0, 0.1776], ["C", 0.6667, 0.3333, 0.1776], ["C", 0.8333, 0.6667, 0.1776], ["C", 0.8333, 0.1667, 0.1776], ["Si", 1.0, 0.5, 0.2187], ["Si", 0.1667, 0.8333, 0.2187], ["Si", 0.0, 0.0, 0.2187], ["Si", 0.1667, 0.3333, 0.2187], ["Si", 0.3333, 0.6667, 0.2187], ["Si", 0.3333, 0.1667, 0.2187], ["Si", 0.5, 0.5, 0.2187], ["Si", 0.6667, 0.8333, 0.2187], ["Si", 0.5, 1.0, 0.2187], ["Si", 0.6667, 0.3333, 0.2187], ["Si", 0.8333, 0.6667, 0.2187], ["Si", 0.8333, 0.1667, 0.2187], ["C", 0.1667, 0.6667, 0.2324], ["C", 0.3333, 0.0, 0.2324], ["C", 0.1667, 0.1667, 0.2324], ["C", 0.3333, 0.5, 0.2324], ["C", 0.5, 0.8333, 0.2324], ["C", 0.5, 0.3333, 0.2324], ["C", 0.6667, 0.6667, 0.2324], ["C", 0.8333, 0.0, 0.2324], ["C", 0.6667, 0.1667, 0.2324], ["C", 0.8333, 0.5, 0.2324], ["C", 0.0, 0.8333, 0.2324], ["C", 0.0, 0.3333, 0.2324], ["H", 0.1667, 0.6667, 0.2557], ["H", 0.3333, 0.0, 0.2557], ["H", 0.1667, 0.1667, 0.2557], ["H", 0.3333, 0.5, 0.2557], ["H", 0.5, 0.8333, 0.2557], ["H", 0.5, 0.3333, 0.2557], ["H", 0.6667, 0.6667, 0.2557], ["H", 0.8333, 0.0, 0.2557], ["H", 0.6667, 0.1667, 0.2557], ["H", 0.8333, 0.5, 0.2557], ["H", 0.0, 0.8333, 0.2557], ["H", 0.0, 0.3333, 0.2557], ["O", 0.9969, 0.9997, 0.9675], ["O", 0.5096, 0.9286, 0.844], ["Y", 0.9406, 0.4231, 0.8811], ["O", 0.7346, 0.0565, 0.6902], ["O", 0.7484, 0.8327, 0.7425], ["O", 0.0115, 0.2589, 0.8899], ["Y", 0.9551, 0.1542, 0.8447], ["O", 0.0475, 0.941, 0.7892], ["Y", 0.93, 0.7699, 0.8289], ["O", 0.7476, 0.329, 0.7835], ["O", 0.3166, 0.6501, 0.6258], ["O", 0.854, 0.5267, 0.8498], ["O", 0.3529, 0.6995, 0.806], ["Y", 0.3421, 0.3368, 0.6626], ["O", 0.8288, 0.9288, 0.8263], ["O", 0.6829, 0.5064, 0.7495], ["O", 0.5044, 0.0039, 0.6302], ["Y", 0.6958, 0.7143, 0.6601], ["O", 0.4311, 0.94, 0.691], ["O", 0.3611, 0.9646, 0.7951], ["O", 0.151, 0.8337, 0.9634], ["O", 0.0037, 0.2686, 0.802], ["O", 0.6524, 0.3324, 0.9641], ["Y", 0.2634, 0.433, 0.8047], ["Y", 0.6134, 0.1258, 0.8127], ["O", 0.2251, 0.5976, 0.6787], ["O", 0.7308, 0.5943, 0.6937], ["O", 0.5319, 0.4992, 0.8999], ["O", 0.313, 0.8734, 0.893], ["O", 0.061, 0.6824, 0.8078], ["Y", 0.5173, 0.6634, 0.9306], ["O", 0.1818, 0.8341, 0.6294], ["Y", 0.6209, 0.4088, 0.8662], ["Y", 0.2227, 0.7056, 0.93], ["Y", 0.1484, 0.8245, 0.7702], ["O", 0.5156, 0.0, 0.9642], ["O", 0.0177, 0.6065, 0.9093], ["Y", 0.645, 0.1618, 0.6641], ["O", 0.5423, 0.7305, 0.6931], ["Al", 0.0085, 0.8612, 0.9495], ["Y", 0.5756, 0.4318, 0.7908], ["O", 0.6288, 0.927, 0.915], ["O", 0.7848, 0.3476, 0.6935], ["O", 0.1921, 0.2318, 0.8412], ["Y", 0.2139, 0.7537, 0.7082], ["O", 0.155, 0.9392, 0.728], ["Y", 0.1201, 0.9463, 0.6596], ["Y", 0.2236, 0.0255, 0.8893], ["Y", 0.5455, 0.0289, 0.886], ["O", 0.6446, 0.8401, 0.6301], ["Y", 0.9076, 0.7828, 0.7188], ["O", 0.682, 0.3444, 0.633], ["O", 0.1303, 0.504, 0.8466], ["O", 0.4621, 0.1817, 0.8893], ["Al", 0.4257, 0.8472, 0.7819], ["O", 0.5115, 0.2562, 0.826], ["O", 0.3563, 0.6773, 0.9639], ["O", 0.854, 0.6954, 0.9633], ["O", 0.3249, 0.1633, 0.633], ["Y", 0.8167, 0.4249, 0.7384], ["O", 0.0342, 0.7345, 0.6826], ["O", 0.1609, 0.3266, 0.9642], ["O", 0.8934, 0.8926, 0.6805], ["O", 0.6669, 0.8377, 0.9657], ["O", 0.0093, 0.5038, 0.6304], ["Y", 0.5475, 0.5769, 0.7293], ["O", 0.169, 0.3566, 0.6334], ["Y", 0.9373, 0.4423, 0.8141], ["O", 0.0197, 0.5115, 0.964], ["O", 0.3252, 0.1615, 0.9643], ["Y", 0.8408, 0.5012, 0.9409], ["Y", 0.9353, 0.1055, 0.6685], ["O", 0.0286, 0.9356, 0.9153], ["Y", 0.0511, 0.1703, 0.9316], ["O", 0.5035, 0.513, 0.6327], ["Al", 0.1677, 0.519, 0.6452], ["Y", 0.6014, 0.9126, 0.7231], ["Y", 0.2696, 0.1127, 0.8146], ["Y", 0.2846, 0.4188, 0.878], ["O", 0.1587, 0.9197, 0.8469], ["O", 0.5066, 0.5007, 0.9628], ["O", 0.7335, 0.3666, 0.903], ["Y", 0.4675, 0.3068, 0.9319], ["O", 0.0077, 0.1422, 0.74], ["O", 0.3549, 0.8017, 0.7472], ["O", 0.8285, 0.1712, 0.6331], ["O", 0.8344, 0.6708, 0.6305], ["O", 0.428, 0.5178, 0.8389], ["Al", 0.6641, 0.9903, 0.9504], ["Y", 0.8877, 0.0162, 0.7754], ["O", 0.0108, 0.6375, 0.7405], ["O", 0.3234, 0.6021, 0.9054], ["Y", 0.258, 0.7628, 0.8436], ["O", 0.2534, 0.2385, 0.9082], ["O", 0.1562, 0.1538, 0.6823], ["Y", 0.4484, 0.809, 0.6574], ["O", 0.3192, 0.2716, 0.7795], ["O", 0.7904, 0.2323, 0.8454], ["O", 0.8266, 0.1446, 0.9629], ["O", 0.9981, 0.0108, 0.63], ["Y", 0.214, 0.176, 0.7315], ["O", 0.4813, 0.5727, 0.7771], ["Y", 0.5814, 0.7313, 0.8179], ["O", 0.3903, 0.3772, 0.7087], ["O", 0.7051, 0.6194, 0.818], ["O", 0.6182, 0.9539, 0.7804], ["Y", 0.8615, 0.5299, 0.6633]]}, "structure_after_r2scan": {"lattice_angstrom": [[9.228, 5.328, 0.0], [-9.228, 5.328, 0.0], [0.0, 0.0, 46.047]], "sites_fractional": [["Si", 0.9991, 0.5006, 0.5937], ["Si", 0.1702, 0.8325, 0.5944], ["Si", 0.9979, 0.0015, 0.5945], ["Si", 0.1659, 0.334, 0.5952], ["Si", 0.3308, 0.6643, 0.5913], ["Si", 0.3323, 0.1649, 0.597], ["Si", 0.5007, 0.5012, 0.5969], ["Si", 0.6636, 0.8348, 0.5955], ["Si", 0.4993, 0.0017, 0.5953], ["Si", 0.6688, 0.3362, 0.5974], ["Si", 0.8355, 0.669, 0.5954], ["Si", 0.8311, 0.1668, 0.5969], ["C", 0.1646, 0.6649, 0.5797], ["C", 0.3344, 0.0022, 0.5815], ["C", 0.1674, 0.1686, 0.5823], ["C", 0.3339, 0.4974, 0.5811], ["C", 0.4983, 0.8342, 0.5811], ["C", 0.5003, 0.3337, 0.5836], ["C", 0.6666, 0.668, 0.5826], ["C", 0.8306, 0.001, 0.5819], ["C", 0.6671, 0.169, 0.5825], ["C", 0.833, 0.5011, 0.5819], ["C", 0.0014, 0.835, 0.5817], ["C", 0.9988, 0.3322, 0.5821], ["Si", 0.1658, 0.6664, 0.5396], ["Si", 0.3338, 0.001, 0.5406], ["Si", 0.1673, 0.1674, 0.5408], ["Si", 0.3336, 0.4986, 0.5402], ["Si", 0.5, 0.834, 0.5402], ["Si", 0.5001, 0.3331, 0.5415], ["Si", 0.6665, 0.6667, 0.541], ["Si", 0.8324, 0.0002, 0.5408], ["Si", 0.6668, 0.1673, 0.5411], ["Si", 0.8329, 0.4999, 0.5407], ["Si", 0.0001, 0.8335, 0.5407], ["Si", 0.9995, 0.3325, 0.5407], ["C", 0.1667, 0.5, 0.5269], ["C", 0.3333, 0.8333, 0.5269], ["C", 0.1667, 1.0, 0.5269], ["C", 0.3333, 0.3333, 0.5269], ["C", 0.5, 0.6667, 0.5269], ["C", 0.5, 0.1667, 0.5269], ["C", 0.6667, 0.5, 0.5269], ["C", 0.8333, 0.8333, 0.5269], ["C", 0.6667, 1.0, 0.5269], ["C", 0.8333, 0.3333, 0.5269], ["C", 0.0, 0.6667, 0.5269], ["C", 0.0, 0.1667, 0.5269], ["Si", 0.1667, 0.5, 0.4858], ["Si", 0.3333, 0.8333, 0.4858], ["Si", 0.1667, 1.0, 0.4858], ["Si", 0.3333, 0.3333, 0.4858], ["Si", 0.5, 0.6667, 0.4858], ["Si", 0.5, 0.1667, 0.4858], ["Si", 0.6667, 0.5, 0.4858], ["Si", 0.8333, 0.8333, 0.4858], ["Si", 0.6667, 1.0, 0.4858], ["Si", 0.8333, 0.3333, 0.4858], ["Si", 0.0, 0.6667, 0.4858], ["Si", 0.0, 0.1667, 0.4858], ["C", 0.1667, 0.6667, 0.4721], ["C", 0.3333, 0.0, 0.4721], ["C", 0.1667, 0.1667, 0.4721], ["C", 0.3333, 0.5, 0.4721], ["C", 0.5, 0.8333, 0.4721], ["C", 0.5, 0.3333, 0.4721], ["C", 0.6667, 0.6667, 0.4721], ["C", 0.8333, 0.0, 0.4721], ["C", 0.6667, 0.1667, 0.4721], ["C", 0.8333, 0.5, 0.4721], ["C", 0.0, 0.8333, 0.4721], ["C", 0.0, 0.3333, 0.4721], ["Si", 0.1667, 0.6667, 0.4311], ["Si", 0.3333, 0.0, 0.4311], ["Si", 0.1667, 0.1667, 0.4311], ["Si", 0.3333, 0.5, 0.4311], ["Si", 0.5, 0.8333, 0.4311], ["Si", 0.5, 0.3333, 0.4311], ["Si", 0.6667, 0.6667, 0.4311], ["Si", 0.8333, 0.0, 0.4311], ["Si", 0.6667, 0.1667, 0.4311], ["Si", 0.8333, 0.5, 0.4311], ["Si", 0.0, 0.8333, 0.4311], ["Si", 0.0, 0.3333, 0.4311], ["C", 1.0, 0.5, 0.4175], ["C", 0.1667, 0.8333, 0.4175], ["C", 0.0, 0.0, 0.4175], ["C", 0.1667, 0.3333, 0.4175], ["C", 0.3333, 0.6667, 0.4175], ["C", 0.3333, 0.1667, 0.4175], ["C", 0.5, 0.5, 0.4175], ["C", 0.6667, 0.8333, 0.4175], ["C", 0.5, 1.0, 0.4175], ["C", 0.6667, 0.3333, 0.4175], ["C", 0.8333, 0.6667, 0.4175], ["C", 0.8333, 0.1667, 0.4175], ["Si", 1.0, 0.5, 0.3764], ["Si", 0.1667, 0.8333, 0.3764], ["Si", 0.0, 0.0, 0.3764], ["Si", 0.1667, 0.3333, 0.3764], ["Si", 0.3333, 0.6667, 0.3764], ["Si", 0.3333, 0.1667, 0.3764], ["Si", 0.5, 0.5, 0.3764], ["Si", 0.6667, 0.8333, 0.3764], ["Si", 0.5, 1.0, 0.3764], ["Si", 0.6667, 0.3333, 0.3764], ["Si", 0.8333, 0.6667, 0.3764], ["Si", 0.8333, 0.1667, 0.3764], ["C", 0.1667, 0.6667, 0.3627], ["C", 0.3333, 0.0, 0.3627], ["C", 0.1667, 0.1667, 0.3627], ["C", 0.3333, 0.5, 0.3627], ["C", 0.5, 0.8333, 0.3627], ["C", 0.5, 0.3333, 0.3627], ["C", 0.6667, 0.6667, 0.3627], ["C", 0.8333, 0.0, 0.3627], ["C", 0.6667, 0.1667, 0.3627], ["C", 0.8333, 0.5, 0.3627], ["C", 0.0, 0.8333, 0.3627], ["C", 0.0, 0.3333, 0.3627], ["H", 0.1667, 0.6667, 0.3395], ["H", 0.3333, 0.0, 0.3395], ["H", 0.1667, 0.1667, 0.3395], ["H", 0.3333, 0.5, 0.3395], ["H", 0.5, 0.8333, 0.3395], ["H", 0.5, 0.3333, 0.3395], ["H", 0.6667, 0.6667, 0.3395], ["H", 0.8333, 0.0, 0.3395], ["H", 0.6667, 0.1667, 0.3395], ["H", 0.8333, 0.5, 0.3395], ["H", 0.0, 0.8333, 0.3395], ["H", 0.0, 0.3333, 0.3395], ["Si", 0.0035, 0.4999, 0.9991], ["Si", 0.1669, 0.8323, 0.9999], ["Si", 0.9995, 0.0009, 0.0033], ["Si", 0.1663, 0.3323, 0.999], ["Si", 0.3381, 0.666, 0.9987], ["Si", 0.3295, 0.1631, 0.9995], ["Si", 0.4983, 0.4965, 0.9985], ["Si", 0.666, 0.8298, 0.0013], ["Si", 0.5004, 0.9991, 0.9995], ["Si", 0.6616, 0.3303, 0.9996], ["Si", 0.8346, 0.6683, 0.0001], ["Si", 0.8332, 0.1643, 0.9994], ["C", 0.1699, 0.6668, 0.0126], ["C", 0.3332, 0.9978, 0.0129], ["C", 0.1666, 0.1671, 0.0144], ["C", 0.334, 0.4989, 0.0128], ["C", 0.5004, 0.8325, 0.0138], ["C", 0.4972, 0.3313, 0.0133], ["C", 0.6662, 0.6633, 0.013], ["C", 0.8313, 0.9986, 0.0145], ["C", 0.6672, 0.1665, 0.013], ["C", 0.8335, 0.4994, 0.0122], ["C", 0.0007, 0.8322, 0.0143], ["C", 0.9988, 0.3318, 0.0128], ["Si", 0.1677, 0.6668, 0.0542], ["Si", 0.3334, 0.9994, 0.0543], ["Si", 0.1673, 0.1675, 0.0549], ["Si", 0.3335, 0.4997, 0.0541], ["Si", 0.4996, 0.833, 0.0546], ["Si", 0.4991, 0.333, 0.0543], ["Si", 0.6663, 0.6655, 0.0545], ["Si", 0.8326, 0.0002, 0.0551], ["Si", 0.6669, 0.1667, 0.0543], ["Si", 0.8332, 0.4998, 0.0541], ["Si", 0.0002, 0.8327, 0.0551], ["Si", 0.9994, 0.3328, 0.0542], ["C", 0.1667, 0.5, 0.0682], ["C", 0.3333, 0.8333, 0.0682], ["C", 0.1667, 1.0, 0.0682], ["C", 0.3333, 0.3333, 0.0682], ["C", 0.5, 0.6667, 0.0682], ["C", 0.5, 0.1667, 0.0682], ["C", 0.6667, 0.5, 0.0682], ["C", 0.8333, 0.8333, 0.0682], ["C", 0.6667, 1.0, 0.0682], ["C", 0.8333, 0.3333, 0.0682], ["C", 0.0, 0.6667, 0.0682], ["C", 0.0, 0.1667, 0.0682], ["Si", 0.1667, 0.5, 0.1094], ["Si", 0.3333, 0.8333, 0.1094], ["Si", 0.1667, 1.0, 0.1094], ["Si", 0.3333, 0.3333, 0.1094], ["Si", 0.5, 0.6667, 0.1094], ["Si", 0.5, 0.1667, 0.1094], ["Si", 0.6667, 0.5, 0.1094], ["Si", 0.8333, 0.8333, 0.1094], ["Si", 0.6667, 1.0, 0.1094], ["Si", 0.8333, 0.3333, 0.1094], ["Si", 0.0, 0.6667, 0.1094], ["Si", 0.0, 0.1667, 0.1094], ["C", 0.1667, 0.6667, 0.1231], ["C", 0.3333, 0.0, 0.1231], ["C", 0.1667, 0.1667, 0.1231], ["C", 0.3333, 0.5, 0.1231], ["C", 0.5, 0.8333, 0.1231], ["C", 0.5, 0.3333, 0.1231], ["C", 0.6667, 0.6667, 0.1231], ["C", 0.8333, 0.0, 0.1231], ["C", 0.6667, 0.1667, 0.1231], ["C", 0.8333, 0.5, 0.1231], ["C", 0.0, 0.8333, 0.1231], ["C", 0.0, 0.3333, 0.1231], ["Si", 0.1667, 0.6667, 0.1641], ["Si", 0.3333, 0.0, 0.1641], ["Si", 0.1667, 0.1667, 0.1641], ["Si", 0.3333, 0.5, 0.1641], ["Si", 0.5, 0.8333, 0.1641], ["Si", 0.5, 0.3333, 0.1641], ["Si", 0.6667, 0.6667, 0.1641], ["Si", 0.8333, 0.0, 0.1641], ["Si", 0.6667, 0.1667, 0.1641], ["Si", 0.8333, 0.5, 0.1641], ["Si", 0.0, 0.8333, 0.1641], ["Si", 0.0, 0.3333, 0.1641], ["C", 1.0, 0.5, 0.1776], ["C", 0.1667, 0.8333, 0.1776], ["C", 0.0, 0.0, 0.1776], ["C", 0.1667, 0.3333, 0.1776], ["C", 0.3333, 0.6667, 0.1776], ["C", 0.3333, 0.1667, 0.1776], ["C", 0.5, 0.5, 0.1776], ["C", 0.6667, 0.8333, 0.1776], ["C", 0.5, 1.0, 0.1776], ["C", 0.6667, 0.3333, 0.1776], ["C", 0.8333, 0.6667, 0.1776], ["C", 0.8333, 0.1667, 0.1776], ["Si", 1.0, 0.5, 0.2187], ["Si", 0.1667, 0.8333, 0.2187], ["Si", 0.0, 0.0, 0.2187], ["Si", 0.1667, 0.3333, 0.2187], ["Si", 0.3333, 0.6667, 0.2187], ["Si", 0.3333, 0.1667, 0.2187], ["Si", 0.5, 0.5, 0.2187], ["Si", 0.6667, 0.8333, 0.2187], ["Si", 0.5, 1.0, 0.2187], ["Si", 0.6667, 0.3333, 0.2187], ["Si", 0.8333, 0.6667, 0.2187], ["Si", 0.8333, 0.1667, 0.2187], ["C", 0.1667, 0.6667, 0.2324], ["C", 0.3333, 0.0, 0.2324], ["C", 0.1667, 0.1667, 0.2324], ["C", 0.3333, 0.5, 0.2324], ["C", 0.5, 0.8333, 0.2324], ["C", 0.5, 0.3333, 0.2324], ["C", 0.6667, 0.6667, 0.2324], ["C", 0.8333, 0.0, 0.2324], ["C", 0.6667, 0.1667, 0.2324], ["C", 0.8333, 0.5, 0.2324], ["C", 0.0, 0.8333, 0.2324], ["C", 0.0, 0.3333, 0.2324], ["H", 0.1667, 0.6667, 0.2557], ["H", 0.3333, 0.0, 0.2557], ["H", 0.1667, 0.1667, 0.2557], ["H", 0.3333, 0.5, 0.2557], ["H", 0.5, 0.8333, 0.2557], ["H", 0.5, 0.3333, 0.2557], ["H", 0.6667, 0.6667, 0.2557], ["H", 0.8333, 0.0, 0.2557], ["H", 0.6667, 0.1667, 0.2557], ["H", 0.8333, 0.5, 0.2557], ["H", 0.0, 0.8333, 0.2557], ["H", 0.0, 0.3333, 0.2557], ["O", 0.9936, 0.991, 0.9678], ["O", 0.4923, 0.9161, 0.849], ["Y", 0.9195, 0.3831, 0.8811], ["O", 0.7216, 0.0369, 0.6899], ["O", 0.7269, 0.794, 0.7443], ["O", 0.998, 0.2303, 0.8914], ["Y", 0.9385, 0.1091, 0.8476], ["O", 0.0324, 0.8951, 0.7922], ["Y", 0.9213, 0.7164, 0.8295], ["O", 0.7398, 0.2874, 0.7828], ["O", 0.3156, 0.6468, 0.6267], ["O", 0.8435, 0.4862, 0.8493], ["O", 0.3483, 0.6686, 0.8121], ["Y", 0.3316, 0.3266, 0.6626], ["O", 0.8111, 0.8817, 0.8276], ["O", 0.6197, 0.4209, 0.7487], ["O", 0.5038, 0.0007, 0.631], ["Y", 0.6871, 0.6947, 0.6609], ["O", 0.4222, 0.9129, 0.6943], ["O", 0.3521, 0.9313, 0.7952], ["O", 0.1489, 0.8279, 0.9633], ["O", 0.988, 0.2057, 0.8028], ["O", 0.6528, 0.3327, 0.964], ["Y", 0.2511, 0.4094, 0.8056], ["Y", 0.5967, 0.0866, 0.8137], ["O", 0.2061, 0.5741, 0.6797], ["O", 0.7358, 0.589, 0.6971], ["O", 0.5281, 0.4919, 0.8999], ["O", 0.3098, 0.8724, 0.8975], ["O", 0.0271, 0.6208, 0.8036], ["Y", 0.5098, 0.6584, 0.9298], ["O", 0.1814, 0.8268, 0.629], ["Y", 0.6, 0.3897, 0.8645], ["Y", 0.2095, 0.6923, 0.9309], ["Y", 0.1363, 0.7863, 0.7712], ["O", 0.5156, 0.9983, 0.964], ["O", 0.0126, 0.5792, 0.9064], ["Y", 0.6548, 0.1645, 0.6629], ["O", 0.5345, 0.7118, 0.693], ["Al", 0.005, 0.8531, 0.9501], ["Y", 0.5433, 0.384, 0.7919], ["O", 0.6267, 0.9226, 0.915], ["O", 0.7953, 0.3433, 0.6929], ["O", 0.1616, 0.1423, 0.8505], ["Y", 0.2075, 0.7363, 0.7094], ["O", 0.172, 0.9255, 0.7308], ["Y", 0.1165, 0.9389, 0.6577], ["Y", 0.2079, 0.0179, 0.8876], ["Y", 0.5413, 0.0352, 0.8892], ["O", 0.6491, 0.8343, 0.6312], ["Y", 0.9202, 0.8036, 0.7195], ["O", 0.6842, 0.3444, 0.6332], ["O", 0.1138, 0.4347, 0.8452], ["O", 0.4449, 0.1776, 0.8885], ["Al", 0.4091, 0.804, 0.7849], ["O", 0.4935, 0.2143, 0.8262], ["O", 0.351, 0.6698, 0.9629], ["O", 0.852, 0.6864, 0.963], ["O", 0.3213, 0.1581, 0.6329], ["Y", 0.8008, 0.4093, 0.7379], ["O", 0.0401, 0.7393, 0.6833], ["O", 0.158, 0.3266, 0.9641], ["O", 0.8849, 0.8797, 0.6791], ["O", 0.6623, 0.8309, 0.9653], ["O", 0.0088, 0.5007, 0.6301], ["Y", 0.5473, 0.5566, 0.7298], ["O", 0.1668, 0.3511, 0.6328], ["Y", 0.9196, 0.3917, 0.8141], ["O", 0.0113, 0.5099, 0.9636], ["O", 0.3213, 0.1561, 0.9647], ["Y", 0.8337, 0.4921, 0.9387], ["Y", 0.9262, 0.0902, 0.6679], ["O", 0.0192, 0.9183, 0.9154], ["Y", 0.0441, 0.16, 0.934], ["O", 0.4988, 0.5047, 0.633], ["Al", 0.1647, 0.5116, 0.645], ["Y", 0.59, 0.8879, 0.7233], ["Y", 0.25, 0.065, 0.816], ["Y", 0.2651, 0.3909, 0.8788], ["O", 0.1493, 0.8618, 0.8483], ["O", 0.5022, 0.4985, 0.9624], ["O", 0.7169, 0.3342, 0.9029], ["Y", 0.4609, 0.3002, 0.9326], ["O", 0.9919, 0.0515, 0.7391], ["O", 0.337, 0.7532, 0.75], ["O", 0.8283, 0.1674, 0.6329], ["O", 0.8373, 0.6672, 0.6312], ["O", 0.4066, 0.4515, 0.8389], ["Al", 0.6613, 0.9841, 0.9504], ["Y", 0.8788, 0.9783, 0.7791], ["O", 0.9893, 0.6244, 0.7391], ["O", 0.3181, 0.605, 0.8992], ["Y", 0.27, 0.7388, 0.855], ["O", 0.2453, 0.2298, 0.9107], ["O", 0.1482, 0.1376, 0.683], ["Y", 0.4522, 0.8068, 0.6577], ["O", 0.2938, 0.234, 0.7823], ["O", 0.7772, 0.1922, 0.8463], ["O", 0.8241, 0.1392, 0.9629], ["O", 0.9963, 0.0079, 0.6296], ["Y", 0.2174, 0.1518, 0.7319], ["O", 0.4692, 0.5422, 0.7791], ["Y", 0.5761, 0.6936, 0.8177], ["O", 0.3797, 0.361, 0.7084], ["O", 0.6838, 0.5679, 0.8212], ["O", 0.6021, 0.9077, 0.7846], ["Y", 0.8737, 0.5334, 0.6646]]}, "definitions": "The barrier for holes is the channel's valence edge less the insulator's, and that for electrons is the insulator's conduction edge less the channel's. By our own rule, the glass's valence edge passes over one filled level for every 20 anions, which in oxides usually puts it 0.2 to 0.7 eV under the highest, and with nitrogen can put it further. Its conduction edge passes over up to as many empty levels that are spread over fewer than ten atoms.", "run_times": ["r²SCAN and HSE06 on the channel's crystal (8 atoms): 8 s on 16 vCPUs (Intel Xeon).", "melt, quench and vibrations of the glass with PET-MAD, 6 runs (100 atoms): 1,407 to 1,757 s each on 4 vCPUs (AMD EPYC).", "r²SCAN relaxation of the glass in the DFT code, 6 runs (100 atoms): 154 to 314 s each on 16 vCPUs (AMD EPYC).", "levels of the glass in the DFT code, once with HSE06 and twice with dielectric-dependent PBE0, 6 runs (100 atoms): 286 to 358 s each on 16 vCPUs (AMD EPYC, Intel Xeon).", "melt and quench of the insulator on the channel with PET-MAD, 10 runs (275 atoms): 812 to 1,615 s each on 16 vCPUs (AMD EPYC, Intel Xeon).", "r²SCAN relaxation of the stack in the DFT code, 10 runs (371 atoms): 208 to 625 s each on 16 vCPUs (AMD EPYC, Intel Xeon)."]}